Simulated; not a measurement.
{"case": "Bi in place of Si at the interface of NiSi₂(111) on Si(111), type B", "method": "The results below are calculated by density functional theory, and not measured. Each follows the name of its functional. The learned potential PET-MAD relaxed 152 starting structures. From its lowest, undistorted sites, forms found in other regions and displacements of the best, r²SCAN in our DFT code (PAW, 500 eV, Gaussian smearing of 0.1 eV) relaxed 18 to 0.02 eV/Å on a shifted 3×3 k-mesh, and gave the listed sites' values on 6×6. The slab has a dipole correction. Its two ends are held, at the distance that PET-MAD's relaxation or else the clean cell gave, unless r²SCAN's stress across it was over 0.3 GPa and so reset that. HSE06, also in our DFT code, ran on the whole cell at r²SCAN's structures. Its value is its difference from r²SCAN on 4×4, added to r²SCAN's. Taking that on 3×3 instead moves the energies and shifts that are given by up to 0.03 eV. For 2 of HSE06's sites our DFT code warned that a state with a gap or unpaired electrons might lie lower, which wasn't pursued. Band edges are the bulk crystal's in the same functional, placed in the cell by the potential at its atoms. For the lower density, only each region's lowest site, and any undistorted rival of a distorted one, were relaxed again by r²SCAN in a wider cell, with spin where they had it and values on 3×3. The meshes leave a change of under about 0.03 eV between the densities unresolved. A site has spin only where a moment is given. Nothing has spin–orbit coupling.", "check_against_measurements": "This method failed its check against measurements: r²SCAN missed 14 segregation and partition energies at silicides and germanides by 0.46 eV (root mean square), against 0.28 eV for guessing zero, though nearly all of those rest on one study each and about half weren't at equilibrium. Its shifts at the lowest site missed 22 measured changes in the effective barrier, mostly at unknown densities of dopant, by 0.26 eV, against 0.29 eV for guessing no change, and had the right sign for only 11 of the 15 that were 0.1 eV or more. No measurement tested the segregation energy from the semiconductor's interior, which site is lowest, the barriers themselves, or any value in HSE06 or at the lower density.", "numerical_checks": "In 24 cases at contacts, r²SCAN single points in VASP came within 0.08 eV of our DFT code's for one segregation energy each and any shift, and a finer k-mesh moved those by up to 0.04 eV. A longer search found no lower site for that energy but for a form of Se in Si that only a dense sheet can take. A slab thinner by a fifth moved four dopants' energies at one contact by up to 0.07 eV from the semiconductor's interior and 0.13 eV from the metal's.", "limits": "This is one ordered interface at 0 K, with one dopant atom in each cell. It has no steps, dislocations, vacancies, clusters or second phases, which can dominate a real sample, and nothing tests whether so much of the dopant would dissolve.", "interface": "Calculated figures here are r²SCAN's, unless another method is named. NiSi₂ (fluorite type, space group Fm-3m, with a = 5.39 Å before straining) is laid with its (111) face on Si(111), and its [−1 0 1] direction along the semiconductor's [1 0 −1]. The semiconductor has r²SCAN's own lattice, and the contact is strained to fit it, by +1.1% both along that direction and across it. That leaves it under a mean tension of 2.2 GPa, which a relaxed film lacks. That stress lowers a dopant's energy inside the contact by about 0.07 eV for each 5 Å³ that it adds, and does the opposite for one that shrinks the crystal. The Si ends in a plane of 4 Si. The next plane has 4 Si, and the one over it 4 Ni. The bonds from the semiconductor to the contact, up to 1.2 times the sum of the covalent radii, are 4 Si–Si of 2.36 Å. In type B the silicide is turned by 180° about the normal. Each Ni atom at the interface has seven Si neighbours. The slab has 29 Å of the semiconductor under 14 Å of the contact. The contact's far face is held on the strained crystal's sites, and is bare. Hydrogen closes every bond of the semiconductor's far face. The learned potential PET-MAD searched over where each crystal ends and how the two lie, with single atoms of Ni and Si added or removed, and r²SCAN relaxed 3 of its lowest structures. The lowest with no twin inside the Si was taken. Short anneals with that potential then found no lower arrangement of the same atoms. The search may have missed a lower structure, and kept only abrupt ones, so any mixing or further reaction of the two crystals is left out. The structure wasn't compared with a measured one.", "definitions": "The segregation energy is that of the cell with Bi on the lowest site found at the interface, less that with it on the lowest found in one side's interior, both in place of Si. It is negative where the dopant prefers the interface, which reaches from about 4.5 Å under the boundary to 3.4 Å over it. The boundary is the height at which Si, below, meets NiSi₂. The energies in sites count from that lowest site at the interface. Every cell is neutral and has one dopant, so in an interior too the dopants form a sheet. Its carriers can pass to the other side, 1 to 2 nm away, so that reference isn't a bulk crystal's at a set Fermi level. The shift is the doped cell's barrier for electrons less the clean cell's, from the electrostatic potential at the deep atoms of each side, so that it includes any band bending in the first 1 to 2 nm. The barrier for holes changes by as much the other way. A barrier lies between the Fermi level and a band edge of bulk Si, and is negative where the Fermi level is in that band. Bi was also tried in place of Ni or as an interstitial, with DFT only where the potential put that near the lowest. Sites that replace different atoms are compared at the chemical potentials that the crystals Si and NiSi₂ set.", "warnings": ["Some of these results are doubtful; see the notes after them."], "dopant_density_in_1e14_per_cm2": 1.95, "segregation_energy_eV": {"from the interior of Si": {"r2SCAN": -0.59, "HSE06": -0.73}, "from the interior of NiSi₂": {"r2SCAN": -1.86, "HSE06": -1.74}}, "electron_barrier_shift_eV": {"r2SCAN": -0.35, "HSE06": -0.41}, "lowest_site_at_the_interface": {"relaxed_in": "r2SCAN", "place": "the first atomic layer of NiSi₂", "sort": "in place of Si", "height_over_the_boundary_A": 0.8, "neighbours": "3 Ni at 2.59 to 2.60 Å and 4 Si at 2.61 to 2.95 Å", "replaces_atom": 79, "moved_off_that_site_A": 0.4}, "partition_energy_eV": {"inside NiSi₂ less inside Si": {"r2SCAN": 1.27, "HSE06": 1.01}}, "barriers_eV": {"r2SCAN": {"clean": {"for electrons": 0.69, "for holes": 0.09}, "doped": {"for electrons": 0.34, "for holes": 0.44}}, "HSE06": {"clean": {"for electrons": 0.87, "for holes": 0.28}, "doped": {"for electrons": 0.46, "for holes": 0.69}}}, "at_a_lower_density_in_r2SCAN": {"dopant_density_in_1e14_per_cm2": 0.49, "segregation_energy_eV": {"from the interior of Si": -0.45, "from the interior of NiSi₂": -1.83}, "electron_barrier_shift_eV": -0.14, "neighbours_at_the_interface": "4 Si at 2.61 to 2.62 Å"}, "sites": [{"relaxed_in": "r2SCAN", "place": "the interior of Si", "sort": "in place of Si", "height_over_the_boundary_A": -14.6, "neighbours": "4 Si at 2.62 to 2.65 Å", "replaces_atom": 36, "counts_as_the_interface": false, "energy_eV": {"r2SCAN": 0.59, "HSE06": 0.73}, "raises_the_upper_ends_levels_against_the_lowers_by_eV": {"r2SCAN": 0.76}}, {"relaxed_in": "r2SCAN", "place": "the sixth atomic layer of Si", "sort": "in place of Si", "height_over_the_boundary_A": -8.3, "neighbours": "4 Si at 2.61 to 2.64 Å", "replaces_atom": 40, "counts_as_the_interface": false, "energy_eV": {"r2SCAN": 0.5}, "raises_the_upper_ends_levels_against_the_lowers_by_eV": {"r2SCAN": 0.71}}, {"relaxed_in": "r2SCAN", "place": "the third atomic layer of Si", "sort": "in place of Si", "height_over_the_boundary_A": -4.2, "neighbours": "4 Si at 2.61 to 2.67 Å", "replaces_atom": 43, "counts_as_the_interface": true, "energy_eV": {"r2SCAN": 0.3, "HSE06": 0.38}, "electron_barrier_shift_eV": {"r2SCAN": -0.7, "HSE06": -0.87}}, {"relaxed_in": "r2SCAN", "place": "the second atomic layer of Si", "sort": "in place of Si", "height_over_the_boundary_A": -2.1, "neighbours": "4 Si at 2.60 to 2.63 Å", "replaces_atom": 77, "counts_as_the_interface": true, "energy_eV": {"r2SCAN": 0.15}, "electron_barrier_shift_eV": {"r2SCAN": -0.65}}, {"relaxed_in": "r2SCAN", "place": "the first atomic layer of Si", "sort": "in place of Si", "height_over_the_boundary_A": -1.2, "neighbours": "4 Si at 2.60 to 2.62 Å", "replaces_atom": 78, "counts_as_the_interface": true, "energy_eV": {"r2SCAN": 0.08, "HSE06": 0.15}, "electron_barrier_shift_eV": {"r2SCAN": -0.57, "HSE06": -0.68}}, {"relaxed_in": "r2SCAN", "place": "the first atomic layer of NiSi₂", "sort": "in place of Si", "height_over_the_boundary_A": 0.8, "neighbours": "3 Ni at 2.59 to 2.60 Å and 4 Si at 2.61 to 2.95 Å", "replaces_atom": 79, "moved_off_that_site_A": 0.4, "counts_as_the_interface": true, "energy_eV": {"r2SCAN": 0.0, "HSE06": 0.0}, "electron_barrier_shift_eV": {"r2SCAN": -0.35, "HSE06": -0.41}}, {"relaxed_in": "r2SCAN", "place": "the interior of NiSi₂", "sort": "in place of Si", "height_over_the_boundary_A": 7.3, "neighbours": "4 Ni at 2.52 to 2.54 Å and 6 Si at 2.83 to 2.86 Å", "replaces_atom": 105, "counts_as_the_interface": false, "energy_eV": {"r2SCAN": 1.86, "HSE06": 1.74}}, {"relaxed_in": "r2SCAN", "place": "the interior of NiSi₂", "sort": "in place of Si", "height_over_the_boundary_A": 8.8, "neighbours": "4 Ni at 2.52 to 2.53 Å and 6 Si at 2.83 to 2.86 Å", "replaces_atom": 109, "counts_as_the_interface": false, "energy_eV": {"r2SCAN": 1.91}}], "change_in_an_electrons_potential_energy": {"about": "In r²SCAN, with the dopant on that lowest site: the median over the other atoms in slices of 4 Å, against the deep atoms of Si.", "height_over_the_boundary_A": [-30, -27, -22, -17, -14, -10, -6, -2, 2, 6, 10, 14], "eV": [0.0, 0.0, 0.0, 0.0, 0.0, 0.0, -0.03, -0.05, 0.29, 0.32, 0.35, 0.35]}, "structures": {"about": "Cartesian positions in Å, both relaxed in r²SCAN. The doped one has the lowest site at the interface, and began from PET-MAD's relaxed structure. Atoms count from 1.", "cell": [[7.6993, 0.0, 0.0], [-3.8496, 6.6678, 0.0], [0.0, 0.0, 59.7085]], "boundary_z": 38.21, "held_atoms": [1, 2, 8, 9, 15, 16, 22, 23, 29, 30, 31, 32, 111, 113, 114, 121, 123, 124, 131, 133, 134, 141, 143, 144], "clean": ["Si 3.845 2.228 7.995", "Si 5.770 3.340 8.754", "Si -1.931 3.341 11.108", "Si -0.007 4.453 11.895", "Si -0.009 4.453 14.251", "Si 1.916 5.565 15.037", "Si 1.914 5.565 17.394", "Si 1.922 5.563 7.995", "Si -0.003 0.006 8.755", "Si 7.693 0.007 11.109", "Si 1.918 1.119 11.895", "Si 1.916 1.119 14.252", "Si 3.841 2.231 15.037", "Si 3.839 2.231 17.394", "Si -0.003 2.229 7.996", "Si 1.921 3.341 8.756", "Si 1.919 3.341 11.110", "Si 3.843 4.453 11.896", "Si 3.841 4.453 14.252", "Si -1.934 5.565 15.037", "Si -1.935 5.565 17.394", "Si -1.929 5.562 7.995", "Si 3.846 0.006 8.754", "Si 3.843 0.007 11.109", "Si 5.767 1.119 11.895", "Si 5.766 1.119 14.251", "Si -0.009 2.231 15.037", "Si -0.011 2.231 17.394", "H 3.842 2.230 6.500", "H 1.920 5.561 6.500", "H 0.000 2.229 6.501", "H -1.929 5.562 6.500", "Si 7.688 0.009 18.180", "Si 7.686 0.010 20.537", "Si 1.911 1.121 21.322", "Si 1.910 1.122 23.679", "Si 3.834 2.234 24.465", "Si 3.832 2.234 26.822", "Si 5.756 3.346 27.607", "Si 5.755 3.346 29.964", "Si -0.020 4.458 30.750", "Si -0.023 4.459 33.107", "Si 1.902 5.571 33.892", "Si 5.763 3.343 18.180", "Si -1.938 3.343 20.537", "Si -0.013 4.455 21.322", "Si -0.015 4.456 23.679", "Si 1.909 5.567 24.465", "Si 1.907 5.568 26.822", "Si 7.681 0.012 27.607", "Si 7.680 0.012 29.964", "Si 1.905 1.124 30.750", "Si 1.902 1.125 33.107", "Si 3.826 2.237 33.892", "Si 3.839 0.009 18.180", "Si 3.837 0.010 20.537", "Si 5.761 1.121 21.322", "Si 5.759 1.122 23.679", "Si -0.016 2.233 24.465", "Si -0.018 2.234 26.822", "Si 1.907 3.346 27.607", "Si 1.905 3.346 29.964", "Si 3.829 4.458 30.750", "Si 3.827 4.459 33.107", "Si -1.948 5.571 33.892", "Si 1.914 3.343 18.180", "Si 1.912 3.344 20.536", "Si 3.836 4.455 21.322", "Si 3.834 4.456 23.679", "Si -1.941 5.567 24.465", "Si -1.943 5.568 26.822", "Si 3.831 0.012 27.607", "Si 3.830 0.012 29.964", "Si 5.754 1.124 30.750", "Si 5.752 1.125 33.107", "Si -0.023 2.237 33.892", "Si 1.907 5.567 36.251", "Si 7.682 0.010 37.032", "Si 7.652 0.027 39.392", "Ni 1.877 5.584 40.234", "Si 1.863 5.592 42.462", "Si 1.875 1.140 40.777", "Ni -0.063 4.481 43.215", "Si 3.831 2.233 36.251", "Si 5.757 3.344 37.032", "Si 5.728 3.361 39.393", "Ni 3.802 2.250 40.234", "Si 3.788 2.258 42.462", "Si -0.050 4.474 40.777", "Ni 1.862 1.147 43.215", "Si -1.943 5.567 36.251", "Si 3.832 0.010 37.032", "Si 3.803 0.027 39.393", "Ni -1.973 5.584 40.235", "Si -1.987 5.591 42.462", "Si 5.725 1.140 40.777", "Ni 3.787 4.481 43.215", "Si -0.018 2.233 36.251", "Si 1.907 3.344 37.032", "Si 1.878 3.361 39.392", "Ni -0.048 2.250 40.234", "Si -0.062 2.258 42.462", "Si 3.800 4.474 40.777", "Ni 5.712 1.147 43.215", "Si 5.732 1.135 45.525", "Si 1.866 3.367 43.935", "Ni 3.811 0.021 46.274", "Si 3.834 0.008 48.603", "Si -0.035 2.242 47.041", "Ni -1.935 5.562 49.360", "Si -1.929 5.558 51.691", "Si 5.766 1.115 50.157", "Ni 3.845 4.446 52.450", "Si 3.846 0.001 53.209", "Si 3.808 4.469 45.525", "Si 3.790 0.034 43.935", "Ni 1.886 3.355 46.274", "Si 1.909 3.342 48.603", "Si -1.960 5.576 47.041", "Ni -0.011 2.228 49.360", "Si -0.004 2.224 51.691", "Si 3.842 4.449 50.157", "Ni 5.770 1.112 52.450", "Si 1.921 3.335 53.209", "Si 1.883 1.135 45.525", "Si 5.715 3.368 43.935", "Ni 7.661 0.022 46.274", "Si 7.684 0.008 48.603", "Si 3.814 2.242 47.041", "Ni 1.914 5.561 49.360", "Si 1.920 5.558 51.691", "Si 1.917 1.115 50.157", "Ni -0.004 4.446 52.450", "Si 7.695 0.001 53.209", "Si -0.042 4.468 45.525", "Si 7.640 0.033 43.935", "Ni 5.736 3.355 46.274", "Si 5.759 3.342 48.603", "Si 1.890 5.576 47.041", "Ni 3.839 2.228 49.360", "Si 3.845 2.224 51.691", "Si -0.008 4.449 50.157", "Ni 1.921 1.112 52.450", "Si 5.771 3.335 53.209"], "doped": ["Si 3.845 2.228 7.782", "Si 5.770 3.340 8.541", "Si -1.937 3.344 10.896", "Si -0.013 4.457 11.682", "Si -0.019 4.460 14.038", "Si 1.904 5.572 14.824", "Si 1.897 5.575 17.181", "Si 1.922 5.563 7.783", "Si -0.003 0.006 8.542", "Si 7.688 0.010 10.897", "Si 1.912 1.123 11.683", "Si 1.906 1.126 14.039", "Si 3.829 2.238 14.825", "Si 3.822 2.242 17.183", "Si -0.003 2.229 7.784", "Si 1.921 3.341 8.544", "Si 1.913 3.345 10.898", "Si 3.837 4.456 11.683", "Si 3.831 4.460 14.039", "Si -1.945 5.572 14.824", "Si -1.952 5.575 17.181", "Si -1.929 5.562 7.783", "Si 3.846 0.006 8.542", "Si 3.838 0.011 10.896", "Si 5.762 1.123 11.683", "Si 5.755 1.126 14.039", "Si -0.021 2.239 14.824", "Si -0.027 2.242 17.181", "H 3.842 2.230 6.288", "H 1.920 5.561 6.288", "H 0.000 2.229 6.289", "H -1.929 5.562 6.288", "Si 7.671 0.020 17.964", "Si 7.664 0.023 20.320", "Si 1.887 1.135 21.108", "Si 1.879 1.138 23.464", "Si 3.805 2.251 24.239", "Si 3.798 2.255 26.591", "Si 5.715 3.363 27.389", "Si 5.705 3.364 29.744", "Si -0.061 4.482 30.475", "Si -0.067 4.486 32.808", "Si 1.823 5.579 33.657", "Si 5.746 3.354 17.968", "Si -1.960 3.358 20.325", "Si -0.037 4.469 21.114", "Si -0.043 4.473 23.472", "Si 1.881 5.586 24.256", "Si 1.875 5.590 26.615", "Si 7.646 0.033 27.411", "Si 7.639 0.036 29.774", "Si 1.867 1.150 30.556", "Si 1.864 1.156 32.921", "Si 3.780 2.264 33.741", "Si 3.821 0.019 17.968", "Si 3.814 0.023 20.325", "Si 5.739 1.135 21.108", "Si 5.733 1.138 23.464", "Si -0.045 2.250 24.256", "Si -0.052 2.253 26.615", "Si 1.878 3.363 27.388", "Si 1.876 3.364 29.743", "Si 3.789 4.478 30.556", "Si 3.782 4.478 32.921", "Si -1.961 5.579 33.657", "Si 1.896 3.354 17.968", "Si 1.889 3.358 20.325", "Si 3.813 4.471 21.108", "Si 3.806 4.475 23.464", "Si -1.971 5.586 24.256", "Si -1.979 5.590 26.615", "Si 3.796 0.040 27.389", "Si 3.790 0.048 29.744", "Si 5.710 1.150 30.556", "Si 5.699 1.156 32.922", "Si -0.069 2.301 33.657", "Si 1.770 5.559 36.015", "Si 7.621 0.046 36.336", "Bi 7.612 0.051 38.947", "Ni 1.800 5.591 40.226", "Si 1.860 5.605 42.453", "Si 1.864 1.185 40.841", "Ni -0.076 4.489 43.198", "Si 3.770 2.269 36.116", "Si 5.684 3.374 36.941", "Si 5.695 3.391 39.347", "Ni 3.757 2.277 40.193", "Si 3.774 2.266 42.448", "Si -0.094 4.500 40.776", "Ni 1.859 1.160 43.234", "Si -1.925 5.558 36.015", "Si 3.770 0.060 36.941", "Si 3.761 0.041 39.347", "Ni -1.983 5.591 40.224", "Si -2.009 5.605 42.452", "Si 5.648 1.185 40.837", "Ni 3.774 4.478 43.234", "Si -0.079 2.357 36.015", "Si 1.855 3.375 36.941", "Si 1.827 3.391 39.348", "Ni -0.091 2.315 40.226", "Si -0.074 2.254 42.453", "Si 3.755 4.462 40.842", "Ni 5.688 1.161 43.233", "Si 5.732 1.136 45.535", "Si 1.848 3.378 43.946", "Ni 3.815 0.016 46.281", "Si 3.843 0.002 48.609", "Si -0.035 2.241 47.043", "Ni -1.929 5.558 49.362", "Si -1.929 5.558 51.691", "Si 5.773 1.112 50.158", "Ni 3.845 4.446 52.450", "Si 3.846 0.001 53.209", "Si 3.811 4.463 45.536", "Si 3.777 0.039 43.944", "Ni 1.884 3.357 46.282", "Si 1.916 3.338 48.609", "Si -1.960 5.576 47.042", "Ni -0.002 2.222 49.362", "Si -0.004 2.224 51.691", "Si 3.848 4.445 50.158", "Ni 5.770 1.112 52.450", "Si 1.921 3.335 53.209", "Si 1.889 1.136 45.536", "Si 5.704 3.378 43.944", "Ni 7.662 0.021 46.274", "Si 7.692 0.004 48.606", "Si 3.814 2.242 47.040", "Ni 1.924 5.557 49.362", "Si 1.920 5.558 51.691", "Si 1.924 1.112 50.157", "Ni -0.004 4.446 52.450", "Si 7.695 0.001 53.209", "Si -0.040 4.468 45.519", "Si 7.625 0.043 43.938", "Ni 5.743 3.355 46.281", "Si 5.769 3.338 48.609", "Si 1.891 5.577 47.043", "Ni 3.848 2.223 49.359", "Si 3.845 2.224 51.691", "Si -0.003 4.446 50.157", "Ni 1.921 1.112 52.450", "Si 5.771 3.335 53.209"]}, "notes_on_the_results": {"warnings": ["In r²SCAN a site in the first atomic layer of Si is only 0.08 eV over the interface's lowest and gives a shift of −0.57 eV, so the shift hangs on which is taken.", "On some of the other sites r²SCAN's Fermi level reaches a band edge, which limits their shifts.", "At the interface, the lowest site is a distorted one only at the higher density, and the lower density's values take an undistorted one."]}, "run_times": ["r²SCAN relaxation in our DFT code, 23 runs (144 atoms): 105 to 291 s each on 16 vCPUs (AMD EPYC).", "search of the dopant's sites with the learned potential PET-MAD (144 atoms): 359 s on 16 vCPUs (Intel Xeon).", "r²SCAN single point in our DFT code, 24 runs (144 atoms): 82 to 507 s each on 16 vCPUs (AMD EPYC, Intel Xeon).", "HSE06 single point in our DFT code, 12 runs (144 atoms): 213 to 390 s each on 32 vCPUs (AMD EPYC).", "r²SCAN relaxation in our DFT code, 5 runs (576 atoms): 574 to 877 s each on 60 vCPUs (Intel Xeon).", "r²SCAN single point in our DFT code, 5 runs (576 atoms): 798 to 1,244 s each on 60 vCPUs (Intel Xeon).", "r²SCAN band edges of a bulk crystal in our DFT code, 2 runs (2 atoms): 5 s each on 16 vCPUs (AMD EPYC).", "HSE06 band edges of a bulk crystal in our DFT code (2 atoms): 7 s on 16 vCPUs (AMD EPYC)."]}